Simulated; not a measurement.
{"formula": "Rb2Zn(H2P2O7)2·2H2O", "space_group": "P-1", "property": "band gap under pressure", "method": {"name": "r²SCAN, from cells of slightly less and more volume with the shape and atoms relaxed, at 0 K", "program": "dft", "known_error": "In our tests of r²SCAN on nine mostly stiff crystals without moments, the gap's dE/d ln V was on average 1.0 eV from the measured one and its dE/dP 7 meV per GPa, though a soft crystal's error per GPa can be many times that."}, "notes": ["The remaining notes are on the crystal's structure and ground state.", "The gap in r²SCAN is typically 20 to 30% too narrow, by our tests."], "structure": {"cell": {"a": 6.93, "b": 7.382, "c": 7.735, "alpha": 81.46, "beta": 70.85, "gamma": 85.33}, "sites": [["Rb", "2i", 0.4023, 0.7777, 0.2084], ["Zn", "1a", 0, 0, 0], ["H", "2i", 0.1163, 0.3208, 0.7902], ["H", "2i", 0.1208, 0.1861, 0.6478], ["H", "2i", 0.2369, 0.4639, 0.0424], ["H", "2i", 0.4239, 0.2338, 0.4176], ["P", "2i", 0.1551, 0.2324, 0.2576], ["P", "2i", 0.2616, 0.6951, 0.7457], ["O", "2i", 0.0537, 0.2125, 0.7747], ["O", "2i", 0.0864, 0.7339, 0.6475], ["O", "2i", 0.1908, 0.1147, 0.1064], ["O", "2i", 0.2345, 0.1562, 0.4134], ["O", "2i", 0.2462, 0.4255, 0.1724], ["O", "2i", 0.2373, 0.5015, 0.8444], ["O", "2i", 0.2537, 0.8418, 0.8633], ["O", "2i", 0.4533, 0.7084, 0.5691]], "relaxed_in": "r²SCAN", "starting_structure": "a calculated one from the Materials Project"}, "values": {"gap_slope_with_pressure_meV_per_GPa": 79.8, "gap_slope_with_log_volume_eV": -1.79, "least_direct_gap_slope_with_log_volume_eV": -1.91, "hydrostatic_bulk_modulus_GPa": 22.4}, "ground_state": {"method": "r²SCAN", "program": "dft", "energy_above_hull_meV_per_atom": 0, "band_gap_eV": 5.83, "magnetic_order": "none"}, "notes_on_the_results": {"notes": ["With 2% less and more volume (steps of 0.02 in ln V), and the shape and atoms relaxed, the pressure changes by +0.46 and −0.43 GPa, which is a bulk modulus of 22.4 GPa. Each 1% of volume changes a by 0.25%, b by 0.37% and c by 0.18%, and the angles too.", "The r²SCAN gap changes by +35 meV when squeezed and by −37 meV when stretched, so dE/d ln V is −1.79 eV and dE/dP is 79.8 meV per GPa.", "The least direct gap changes by +37 meV when squeezed and by −40 meV when stretched, so its dE/d ln V is −1.91 eV and its dE/dP is 85.4 meV per GPa."]}, "run_times": {"this_property": ["r²SCAN relaxation in a fixed cell, 11 runs (31 atoms, 120 k-points): from 36 s (4 steps) to 66 s (9 steps) on 16 vCPUs (AMD EPYC), summing to 9.6 min.", "r²SCAN single point with band energies, 3 runs (31 atoms, bands at 67 k-points): from 12 s to 17 s (both of those: 36 k-points) on 16 vCPUs (AMD EPYC), summing to 44 s.", "Together these used 2.8 vCPU-hours."]}}